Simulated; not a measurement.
{"material": "amorphous Ge₃₆As₂₆Te₃₈", "family": "selector and phase-change alloys", "design": {"base": "As", "second": "Ge", "second_percent": 36, "third": "Te", "third_percent": 38, "fourth": null, "fourth_percent": 0}, "nominal_atomic_percent": {"As": 26.0, "Ge": 36.0, "Te": 38.0}, "method": "One cell of this glass, which learned potentials quenched from the melt and DFT then relaxed. One cell's values scatter about the glass's. The melts were cooled under a load, which was chosen to bring six trial glasses near their measured densities. So fast a quench leaves more disorder than a real glass has, and the composition may really crystallise or unmix. VASP then calculated the cells in r²SCAN+rVV10 at one k-point, without spin. A cell counts as relaxed if no force is over 0.15 eV/Å. A learned potential proposes how the ions follow a strain or a field, and directions in which it slides are pinned. That can leave one cell's modulus a fifth too high. The moduli are Voigt's averages, an upper bound. Neighbours are counted within 0.4 Å of the sum of their covalent radii but not across four-membered rings, and their means are over the atoms. The mean bond length averages each kind of bond's median. The formation energy is from the elements' crystals and molecules, whose runs had their own cutoff and k-meshes, with no correction. The electrons' responses are plain r²SCAN's. The spectrum is of independent electrons on a finer mesh, with the empty bands raised by HSE06's shift. Tauc's line is fitted where α is 100,000 to 400,000 per cm. The index is at 1550 nm, from that spectrum alone. The index leaves out the defects' absorption, below the Tauc gap or under 0.25 eV in r²SCAN. A nearly gapless cell's index can be a fifth from the others'.", "check_against_measurements": {"summary": "Against measurements on chalcogenide films and glasses, this method's mean error, and its root-mean-square error in a change, were: density 3% low and 4% (32 cases, and 1 with no value); Young's modulus 14% low and 20% (32 cases); index 7% high and 11% (18 cases); dielectric constant κ 4% high and 24% (8 cases, and 2 with no value); Tauc gap 22% low and 29% (27 cases). Over amorphous materials of all sorts, they were 1% high and 2% for 50 bond lengths, and 1% high and 13% for 53 coordination numbers. Between like materials the Tauc gap did no better than predicting no change. There were too few cases to judge dielectric constant κ. No formation energy or thermal conductivity was compared.", "properties": {"density": {"bar": "met", "least_change_taken_as_resolved": "10%"}, "Young's modulus": {"bar": "missed, with an error in a change of 20%, against a bar of 13% and 44% for predicting no change", "least_change_taken_as_resolved": "22%"}, "refractive index": {"bar": "missed, with an error in a change of 11%, against a bar of 3.5% and 22% for predicting no change", "least_change_taken_as_resolved": "13%"}, "mean bond length": {"bar": "missed, with an error in a change of 2.7% among films, against a bar of 2% and 22% for predicting no change", "least_change_taken_as_resolved": "4%"}, "mean coordination number": {"bar": "missed, with an error in a change of 13% (15% among films), against a bar of 10% and 69% for predicting no change", "least_change_taken_as_resolved": "17%"}}, "failed": {"Tauc gap, between like materials": "an error in a change of 29%, against a bar of 9% and 24% for predicting no change"}}, "atoms_in_the_cell": {"As": 26, "Ge": 36, "Te": 38}, "density_g_per_cm3": 5.27, "youngs_modulus_gpa": 28.813, "mean_coordination": 2.98, "mean_bond_length_angstrom": 2.59, "formation_energy_ev_per_atom": 0.077, "static_dielectric_constant": 21.756, "refractive_index": 4.365, "tauc_gap_ev": 0.554, "bulk_modulus_gpa": 21.947, "shear_modulus_gpa": 11.245, "electronic_dielectric_constant": 15.139, "hse06_gap_between_levels_at_gamma_ev": 0.758, "failures": [], "structure_from_the_learned_potential": {"cubic_cell_side_angstrom": 14.341, "positions_angstrom": {"As": [[10.33, 12.202, 4.484], [9.86, 0.515, 12.569], [8.96, 4.386, 6.793], [5.615, 9.745, 9.622], [3.439, 14.114, 10.909], [8.751, 1.6, 8.958], [7.629, 1.209, 11.096], [7.086, 2.967, 6.014], [11.146, 1.126, 1.645], [10.802, 2.934, 9.461], [1.199, 13.19, 11.483], [12.012, 13.589, 12.817], [1.907, 10.972, 10.549], [8.961, 1.031, 0.465], [12.16, 0.277, 10.569], [7.867, 7.579, 5.036], [0.121, 13.899, 3.779], [1.28, 7.274, 4.029], [5.142, 12.505, 11.77], [0.007, 14.077, 9.567], [0.523, 0.166, 6.136], [8.505, 11.135, 7.055], [8.633, 4.039, 9.196], [5.811, 14.206, 13.514], [5.83, 6.44, 4.167], [13.981, 10.046, 10.168]], "Ge": [[1.535, 0.338, 0.328], [12.5, 11.27, 5.198], [3.943, 8.753, 13.37], [10.847, 13.077, 2.238], [0.256, 8.675, 0.465], [6.849, 4.164, 3.861], [1.372, 1.319, 2.629], [10.266, 2.389, 3.644], [3.513, 1.959, 3.802], [7.755, 6.474, 7.208], [9.504, 6.586, 12.83], [0.091, 9.245, 7.914], [2.293, 5.736, 2.233], [7.046, 13.235, 10.322], [1.037, 3.335, 6.144], [13.008, 12.045, 9.063], [7.111, 7.182, 12.475], [12.292, 3.11, 4.849], [6.885, 9.733, 5.79], [6.173, 13.827, 3.106], [3.976, 2.895, 8.422], [7.482, 9.808, 1.809], [10.712, 13.089, 9.028], [0.352, 5.699, 5.74], [10.409, 9.945, 0.41], [11.945, 6.552, 12.394], [13.948, 12.344, 6.797], [6.14, 7.537, 1.938], [4.252, 1.515, 12.463], [13.275, 0.879, 14.251], [0.745, 5.629, 10.159], [12.585, 5.114, 0.077], [8.038, 9.905, 9.095], [13.784, 10.637, 3.21], [10.698, 2.742, 11.881], [5.713, 7.372, 10.388]], "Te": [[13.36, 8.03, 2.954], [4.755, 9.32, 7.21], [12.073, 5.544, 5.792], [5.816, 10.923, 3.716], [3.46, 4.065, 5.32], [6.038, 5.699, 0.031], [1.761, 11.888, 3.244], [14.147, 3.429, 2.938], [0.789, 6.112, 14.216], [9.242, 7.595, 9.067], [13.182, 3.078, 12.657], [1.694, 10.849, 6.689], [12.092, 9.14, 6.656], [6.438, 9.662, 13.128], [5.467, 5.765, 8.32], [12.414, 6.031, 9.884], [3.387, 6.998, 11.528], [6.665, 12.932, 7.702], [1.411, 6.973, 7.865], [5.393, 3.166, 10.874], [3.533, 8.285, 1.623], [3.712, 0.14, 8.355], [8.887, 4.064, 13.179], [4.238, 14.177, 5.082], [9.162, 4.497, 2.733], [8.624, 0.999, 5.155], [2.422, 2.693, 13.768], [2.154, 10.633, 13.158], [9.911, 9.837, 3.381], [5.55, 2.534, 2.223], [9.133, 11.572, 10.888], [12.515, 9.038, 13.053], [1.247, 3.225, 8.928], [12.409, 1.02, 6.445], [8.593, 12.75, 0.898], [12.818, 11.774, 1.064], [4.272, 13.316, 1.098], [9.657, 7.403, 0.964]]}}, "structure_relaxed_by_dft": {"cubic_cell_side_angstrom": 14.367, "positions_angstrom": {"As": [[10.412, 12.274, 4.502], [9.882, 0.569, 12.526], [9.017, 4.355, 6.808], [5.671, 9.802, 9.522], [3.549, 14.293, 10.535], [8.949, 1.527, 8.962], [7.876, 1.085, 11.151], [7.085, 2.975, 6.066], [11.156, 1.136, 1.58], [10.861, 3.028, 9.462], [0.908, 13.422, 11.66], [12.846, 13.318, 12.497], [1.713, 11.201, 10.743], [8.918, 1.052, 0.432], [12.115, 0.307, 10.573], [7.942, 7.572, 4.876], [0.133, 13.785, 3.835], [1.285, 7.185, 4.035], [5.175, 12.644, 11.591], [14.352, 14.159, 9.539], [0.572, 0.14, 6.152], [8.53, 11.198, 6.94], [8.596, 3.971, 9.214], [5.833, 14.211, 13.439], [5.79, 6.438, 4.197], [13.928, 10.095, 10.223]], "Ge": [[1.619, 0.145, 0.481], [12.578, 11.301, 5.175], [3.784, 8.918, 13.401], [10.847, 13.143, 2.231], [0.294, 8.567, 0.538], [6.774, 4.137, 3.895], [1.402, 1.209, 2.735], [10.266, 2.362, 3.61], [3.493, 1.856, 3.97], [7.887, 6.532, 7.121], [9.437, 6.642, 12.877], [0.126, 9.271, 7.976], [2.322, 5.707, 2.181], [7.252, 13.195, 10.35], [0.981, 3.212, 6.413], [13.079, 12.101, 9.047], [7.004, 7.259, 12.51], [12.337, 3.068, 4.805], [6.947, 9.738, 5.659], [6.093, 13.72, 3.054], [3.766, 3.598, 9.06], [7.486, 9.554, 1.691], [10.772, 13.071, 9.004], [0.381, 5.595, 5.767], [10.412, 9.934, 0.548], [11.922, 6.568, 12.505], [14.035, 12.337, 6.806], [5.999, 7.424, 1.891], [4.241, 1.496, 12.328], [13.448, 0.725, 14.189], [0.663, 5.716, 10.229], [12.62, 5.061, 0.154], [8.093, 9.904, 8.969], [13.799, 10.555, 3.18], [10.694, 2.816, 11.896], [5.65, 7.431, 10.336]], "Te": [[13.371, 7.909, 2.989], [4.814, 9.333, 7.123], [12.123, 5.552, 5.729], [5.755, 10.851, 3.585], [3.456, 3.892, 5.6], [5.824, 5.681, 14.281], [1.786, 11.79, 3.275], [14.17, 3.345, 2.892], [0.808, 6.013, 14.189], [9.381, 7.648, 8.996], [13.193, 3.058, 12.695], [1.816, 10.893, 6.854], [12.137, 9.191, 6.703], [6.352, 9.726, 13.346], [5.572, 5.809, 8.227], [12.398, 6.184, 9.956], [3.221, 7.33, 11.401], [6.778, 13.042, 7.73], [1.401, 6.963, 7.894], [5.199, 3.638, 11.333], [3.406, 8.316, 1.623], [4.499, 1.099, 8.411], [8.788, 4.12, 13.104], [4.182, 13.942, 4.995], [9.076, 4.479, 2.741], [8.574, 1.019, 5.155], [2.403, 2.463, 13.839], [1.943, 10.757, 13.339], [10.027, 9.869, 3.461], [5.406, 2.575, 2.281], [9.243, 11.454, 10.831], [12.534, 9.037, 13.191], [0.977, 3.214, 9.197], [12.427, 0.889, 6.351], [8.648, 12.78, 0.82], [12.804, 11.823, 1.098], [4.301, 13.173, 0.923], [9.608, 7.358, 1.047]]}}, "run_times": ["melt and quench on a learned NEP in LAMMPS, and an anneal on PET-MAD-S 1.6, 6 runs (100 atoms): 849 to 1,056 s each on 4 vCPUs (AMD EPYC).", "r²SCAN+rVV10 relaxation in VASP, 6 runs (100 atoms): 564 to 1,374 s each on 16 vCPUs (AMD EPYC).", "r²SCAN response to a field in VASP, 3 runs (100 atoms): 2,328 to 3,195 s each on 16 vCPUs (AMD EPYC).", "r²SCAN+rVV10 force constants in VASP, 3 runs (100 atoms): 604 to 922 s each on 16 vCPUs (AMD EPYC).", "r²SCAN+rVV10 elastic constants in VASP, 6 runs (100 atoms): 655 to 1,265 s each on 16 vCPUs (AMD EPYC, Intel Xeon).", "HSE06 levels in VASP, 4 runs (100 atoms): 148 to 353 s each on 16 vCPUs (AMD EPYC).", "r²SCAN optical spectrum in VASP, 4 runs (100 atoms): 579 to 892 s each on 16 vCPUs (AMD EPYC).", "r²SCAN response to a field in VASP, with no result: 100 s on 16 vCPUs (AMD EPYC)."]}